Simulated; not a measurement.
{"formula": "YZr5Ru6", "space_group": "Cmmm", "property": "orbital make-up of the electronic states", "method": {"name": "r²SCAN, with Löwdin's projections of the states", "program": "our DFT code", "known_error": "In our tests on 61 crystals, our DFT code and VASP agreed within 0.05 eV on a centre and 1 point on a share nine times in ten, but another choice of orbitals often changes a share by 10 to 60% of itself, and typically moves a centre by 0.1 eV, or by 0.3 for an early metal's d and 0.7 for a metal's p."}, "notes": ["Our DFT code projects the states on free atoms' orbitals, made orthogonal by Löwdin's method, and our own script averages over energy, so counts and shares are approximate.", "A shell's centre is the mean energy of the middle 80% of its filled states, over all its element's atoms, and its marks are the means around their 10% and 90% points. Its count includes its share of the bonds, so a formally empty shell has one too.", "Energies are from the Fermi level, and states are counted down to −12 eV, or −17 for Y 4d and Zr 4d. A shell may have gaps between its marks, so its centre is a mean and needn't be a level. Weight in a distant band can pull a mark far out, and the centre too.", "Densities of states are of both spins, and are converged to about 5%, except beside narrow peaks and in dips. Those at the Fermi level are averaged over about 0.1 eV, so beside a steep edge they take in its tail.", "The rest of the states lies in shells that aren't named, such as most elements' outer s, or in no orbital, as between the atoms. Most metals' empty p shells aren't projected on, so their neighbours' counts and shares take in part of that weight.", "The d shell of Y is wide enough to take in part of the neighbours' states, so its weight in the filled states and at the Fermi level can be too high."], "values": {"filled_shells": {"Y 4d": {"electrons_per_atom": 2.2, "centre_eV": -2.55, "lower_mark_eV": -4.1, "upper_mark_eV": -0.9}, "Zr 4d": {"electrons_per_atom": 2.9, "centre_eV": -2.72, "lower_mark_eV": -4.2, "upper_mark_eV": -1.0}, "Ru 4d": {"electrons_per_atom": 7.4, "centre_eV": -2.48, "lower_mark_eV": -3.9, "upper_mark_eV": -1.2}}, "states_at_the_fermi_level_per_eV_per_atom": 0.24, "mean_states_per_eV_per_atom_in_ranges_from_the_fermi_level": {"−1.5 to 0 eV": 0.68, "−0.3 to 0 eV": 0.26, "0 to 0.3 eV": 0.25, "0 to 1.5 eV": 0.75}, "shares_at_the_fermi_level_percent": {"Ru 4d": 37, "Zr 4d": 35, "Y 4d": 5, "the rest": 23}, "states_at_the_fermi_level_per_eV_per_atom_of_its_element": {"Y 4d": 0.16, "Zr 4d": 0.2, "Ru 4d": 0.18}}, "structure": {"cell": {"a": 4.639, "b": 13.924, "c": 6.562}, "sites": [["Y", "2a", 0, 0, 0], ["Zr", "2d", 0, 0, 0.5], ["Zr", "4i", 0, 0.3326, 0], ["Zr", "4j", 0, 0.3333, 0.5], ["Ru", "4l", 0, 0.5, 0.2587], ["Ru", "8n", 0, 0.1701, 0.2537]], "relaxed_in": "r²SCAN", "starting_structure": "a calculated one from the Alexandria database"}, "ground_state": {"method": "r²SCAN", "program": "our DFT code", "energy_above_hull_meV_per_atom": 11, "magnetic_order": "none"}, "notes_on_the_results": {"notes": ["Within 1.5 eV of the Fermi level the density of states, per eV and atom and averaged over about 0.1 eV, is highest (1.50) at the lower end of that range. Within 1.5 eV of the Fermi level it is lowest (0.22) at +0.30 eV."]}, "run_times": {"this_property": ["Our DFT code, r²SCAN single point with density of states (12 atoms, 384 k-points, 2,250-point k-mesh for the density of states): 1.8 min on 16 vCPUs (Intel Xeon)."]}}